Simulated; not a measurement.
{"formula": "W4PCl11", "space_group": "P1", "property": "relaxed structure and formation energy", "method": {"name": "r²SCAN+U+rVV10 (U = 3 eV on W)", "program": "dft", "known_error": "On oxides and halides with a U in our tests, it missed measured formation enthalpies by 0.03 eV per atom and volumes by 2% on average. Its competing phases and elements may have used one too. Put on one zero, their energies agreed within 0.13 meV per atom in nine of ten, but about one magnetic run in fifty ended in another state."}, "notes": ["A learned potential took the relaxation's first steps, and DFT finished it. No distortion of lower symmetry was looked for, except any that an order of spins or orbitals brings, so the crystal may be unstable against one.", "The values with spin–orbit coupling rest on a further run, with no atom moved and the spins started along c. All the others leave it out.", "The hull is built from a list of measured and predicted phases of these elements, in the same method. Most of those were relaxed by a learned potential and then loosely by DFT, which in a few left the potential's cell as it was.", "The energies of the metals with a U, and of O₂, F₂ and Cl₂, each have a shift that is fitted to measured formation enthalpies.", "A label such as W1 counts that element's sites, in the structure's order.", "The formation energy is relative to W's fitted energy, black P (measured enthalpies usually start from red P or else from white P, which lies higher) and Cl₂'s fitted energy.", "Its gap is called direct or indirect in the zone of the magnetic cell, which is twice as large as the crystal's primitive cell and folds its bands.", "The formation energy isn't corrected for spin–orbit coupling.", "The magnetic orders were compared without spin–orbit coupling, which is strong on W, and can change which is lowest.", "r²SCAN+U+rVV10 can choose the wrong magnetic order, or give one to a crystal that really has none.", "With a U, an order of the d orbitals can distort a crystal far more than it really does."], "caution": "Some of these results are doubtful; see the notes after them.", "values": {"formation_energy_eV_per_atom": -0.901, "energy_above_hull_meV_per_atom": 94, "band_gap_eV": 1.96, "gap_is_direct": true, "least_direct_gap_eV": 1.96, "density_g_per_cm3": 4.82, "volume_Å3_per_atom": 24.91, "magnetic_order": "antiferromagnetic", "kind_of_order_is_decided_in_this_method": true, "net_moment_μB_per_formula_unit": 0.0, "band_gap_with_spin_orbit_eV": 1.88, "dimensions_of_bonding": 2, "is_polar": true, "nearest_neighbours_Å": {"P–Cl": 2.04, "W–Cl": 2.45}, "neighbours": {"W1, W2, W3, W4, W5, W6, W7 and W8": "5 Cl at 2.45 to 2.51 Å, 1 P at 2.45 to 2.55 Å and 1 W at 2.86 to 2.95 Å", "P1 and P2": "1 Cl at 2.04 Å and 4 W at 2.45 to 2.55 Å", "Cl1, Cl2, Cl4, Cl5, Cl6, Cl8, Cl9, Cl10, Cl11, Cl12, Cl13, Cl14, Cl15, Cl16, Cl17, Cl18, Cl19, Cl20, Cl21 and Cl22": "2 W at 2.45 to 2.51 Å (71 to 95° apart)", "Cl3 and Cl7": "1 P at 2.04 Å"}, "lowest_mixture_of_other_formulas": [{"formula": "WCl3", "space_group": "R-3", "share_of_atoms": 0.917, "formation_energy_eV_per_atom": -1.085}, {"formula": "P", "share_of_atoms": 0.062}, {"formula": "W", "share_of_atoms": 0.021}], "energy_above_that_mixture_meV_per_atom": 94}, "structure": {"cell": {"a": 8.303, "b": 8.381, "c": 11.746, "alpha": 85.38, "beta": 85.39, "gamma": 78.63}, "sites": [["W", "1a", 0, 0, 0], ["W", "1a", 0.0026, 0.9951, 0.7504], ["W", "1a", 0.2446, 0.9053, 0.2444], ["W", "1a", 0.2574, 0.8904, 0.4873], ["W", "1a", 0.5747, 0.5735, 0.4886], ["W", "1a", 0.5844, 0.5601, 0.2455], ["W", "1a", 0.6728, 0.3253, 0.7499], ["W", "1a", 0.6778, 0.321, 0.0007], ["P", "1a", 0.3234, 0.653, 0.3714], ["P", "1a", 0.9246, 0.2457, 0.8618], ["Cl", "1a", 0.011, 0.9929, 0.3808], ["Cl", "1a", 0.0834, 0.7594, 0.1354], ["Cl", "1a", 0.0838, 0.4039, 0.8457], ["Cl", "1a", 0.089, 0.7542, 0.6321], ["Cl", "1a", 0.1668, 0.1433, 0.1053], ["Cl", "1a", 0.1692, 0.1322, 0.6062], ["Cl", "1a", 0.1725, 0.4861, 0.3891], ["Cl", "1a", 0.2394, 0.8994, 0.8683], ["Cl", "1a", 0.3993, 0.0607, 0.3495], ["Cl", "1a", 0.4288, 0.4127, 0.6321], ["Cl", "1a", 0.4349, 0.4031, 0.1369], ["Cl", "1a", 0.4904, 0.8056, 0.1174], ["Cl", "1a", 0.4983, 0.8144, 0.602], ["Cl", "1a", 0.5157, 0.1742, 0.8933], ["Cl", "1a", 0.5777, 0.5589, 0.8691], ["Cl", "1a", 0.6778, 0.3284, 0.3809], ["Cl", "1a", 0.7426, 0.7159, 0.3486], ["Cl", "1a", 0.7587, 0.0831, 0.6368], ["Cl", "1a", 0.7606, 0.0829, 0.1347], ["Cl", "1a", 0.8162, 0.4891, 0.6074], ["Cl", "1a", 0.824, 0.4846, 0.1064], ["Cl", "1a", 0.8504, 0.8391, 0.8939]], "relaxed_in": "r²SCAN+U+rVV10 (U = 3 eV on W)", "before_relaxation": {"source": "a calculated one from the Materials Project", "space_group": "C2/m", "cell": {"a": 13.995, "b": 9.947, "c": 11.431, "beta": 90.85}, "sites": [["W", "8j", 0.2237, 0.1298, 0.1274], ["W", "8j", 0.2237, 0.1298, 0.3716], ["P", "4i", 0.3247, 0, 0.2513], ["Cl", "4i", 0.127, 0, 0.5025], ["Cl", "4i", 0.1273, 0, 0.9927], ["Cl", "4i", 0.4691, 0, 0.2541], ["Cl", "8j", 0.0845, 0.841, 0.2469], ["Cl", "8j", 0.1503, 0.3303, 0.0117], ["Cl", "8j", 0.1504, 0.3303, 0.4848], ["Cl", "8j", 0.2041, 0.1889, 0.7491]]}}, "notes_on_the_results": {"notes": ["The crystal's structure is within 0.1 Å of space group Cm.", "The crystal's relaxation began in space group C2/m with 32 atoms in the primitive cell, and didn't keep that symmetry.", "Through its 5 Cl, each W shares edges with 2 W, and a corner with 1 W (W–Cl–W 86 to 94°). That count leaves out P.", "The strongest bonds, judged by their lengths, form layers, and the shortest contact between those is Cl–Cl at 3.47 Å.", "Another structure of this formula, one from the Materials Project in space group Cmcm, lies 16 meV per atom below the crystal. That structure has a formation energy of −0.916 eV per atom and 25.3 Å³ per atom, and is listed with 32 atoms in its primitive cell. On its own mesh of k-points, that structure's gap is 2.8 eV in r²SCAN+U+rVV10 (a full calculation may find another magnetic order, and a gap that differs by about 1 eV).", "Another structure of this formula, one from the Materials Project in space group C2/m, lies 14 meV per atom below the crystal.", "The lowest calculated mixture of competing phases rests on the fitted energy of W, with which that metal's compounds are usually off by 0.1 eV for each of its atoms, and seldom by over 0.3. Alloys and other metal-rich compounds of W are left out in r²SCAN+U+rVV10, and one of them might lower the mixture.", "Occupations of the d shells' natural orbitals, out of 1 for each spin, with U = 3 eV on W: W1, majority 0.98, 0.95, 0.91, 0.37, 0.33 and minority 0.32, 0.28, 0.18, 0.11, 0.09; W3, majority 0.98, 0.97, 0.85, 0.40, 0.32 and minority 0.31, 0.28, 0.25, 0.11, 0.09; W6, majority 0.98, 0.96, 0.90, 0.38, 0.33 and minority 0.31, 0.28, 0.20, 0.10, 0.08; W8, majority 0.98, 0.95, 0.92, 0.37, 0.33 and minority 0.32, 0.28, 0.18, 0.11, 0.09. Other sites are left out.", "The electrons with a U may settle in several states, and this is the lowest that a search found in this cell. The orbitals with a U have less symmetry than the starting structure, and the atoms were free to follow.", "A U works against bonds between atoms of Mo or W, and favours moments in their place. In our tests the U stretched the Mo–Mo pairs of four halides 0.6 to 0.7 Å beyond their measured lengths, which r²SCAN alone missed by 0.2 to 0.3. It stretched two other crystals' by 0.2, and left several as they were. In this crystal, atoms of Mo or W have moments, and their polyhedra share edges or faces. Not all such neighbours really bond. But if these do, their moments, their couplings and the gap may be false, and a form with shorter bonds may be more stable.", "The gap in r²SCAN+U+rVV10 may be too narrow, but a U on Mo or W can also open a gap in a crystal that is really a metal."]}, "run_times": {"relaxation_and_ground_state": ["The learned potential PET-MAD, first guess at the structure, which DFT may not use (32 atoms): 14 s on 4 vCPUs (AMD EPYC).", "r²SCAN+U+rVV10 single point, 20 runs (spin-polarised): from 55 s (32 atoms, 45 k-points, light settings) to 33 min (32 atoms, 48 k-points, light settings) on 16 vCPUs (AMD EPYC), summing to 2.4 h.", "r²SCAN+U+rVV10 single point (64 atoms, 24 k-points, spin-polarised, light settings): 17 min on 32 vCPUs (AMD EPYC).", "r²SCAN+U+rVV10 search for the lowest filling of the orbitals (32 atoms, 4 k-points, spin-polarised, light settings): 8.8 min on 4 vCPUs (AMD EPYC).", "r²SCAN+U+rVV10 search for the lowest filling of the orbitals, 3 runs (4 k-points, spin-polarised, light settings): from 1.7 min (64 atoms) to 7.7 min (32 atoms) on 16 vCPUs (AMD EPYC), summing to 17 min.", "r²SCAN+U+rVV10 single point, 138 runs: from 7 s (32 atoms, 16 k-points, light settings) to 7.9 min (32 atoms, 48 k-points, spin-polarised, light settings) on 16 vCPUs, summing to 4.1 h.", "r²SCAN+U+rVV10 relaxation, 29 runs (spin-polarised): from 32 s (32 atoms, 16 k-points, 2 steps) to 6.8 min (32 atoms, 64 k-points, 2 steps) on 16 vCPUs, summing to 80 min.", "r²SCAN+U+rVV10 relaxation, with its SCF unconverged (32 atoms, 16 k-points, spin-polarised, 4 steps): 24 min on 16 vCPUs (AMD EPYC).", "r²SCAN+U+rVV10 relaxation (32 atoms, 16 k-points, spin-polarised, 27 steps): 84 min on 32 vCPUs (AMD EPYC).", "r²SCAN+U+rVV10 relaxation, 2 runs (32 atoms, spin-polarised): 10 min (60 k-points, 2 steps) and 42 min (30 k-points, 14 steps) on 16 vCPUs (AMD EPYC).", "r²SCAN+U+rVV10 single point, with its SCF unconverged (64 atoms, 24 k-points, spin-polarised, light settings): 30 min on 16 vCPUs (AMD EPYC).", "r²SCAN+U+rVV10 single point with band energies, 3 runs (64 atoms, spin-polarised): from 59 s (4 k-points, bands at 12 k-points) to 4.5 min (32 k-points, bands at 34 k-points) on 16 vCPUs (AMD EPYC), summing to 10 min.", "r²SCAN+U+rVV10+SOC single point with band energies (64 atoms, 4 k-points, bands at 12 k-points): 30 min on 32 vCPUs (Intel Xeon).", "Together these used 231 vCPU-hours."]}}